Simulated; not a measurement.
{"formula": "Li2VCl4", "space_group": "Cmmm", "property": "band gap", "method": {"name": "HSE06, without phonons or spin–orbit coupling", "program": "dft", "known_error": "In our tests on 44 magnetic insulators of 3d metals, HSE06 missed the measured gap, mostly an edge of absorption, by 0.7 eV on average, and was usually too wide."}, "notes": ["Whether the gap is direct is judged in the zone of the magnetic cell, which is twice as large as the crystal's primitive cell and folds its bands.", "Excitations within a partly filled d shell can absorb light far below this gap.", "The remaining notes are on the crystal's structure and ground state.", "r²SCAN+U can choose the wrong magnetic order, or give one to a crystal that really has none."], "structure": {"cell": {"a": 7.277, "b": 10.356, "c": 3.606}, "sites": [["Li", "4e", 0.25, 0.25, 0], ["V", "2c", 0.5, 0, 0.5], ["Cl", "4g", 0.2621, 0, 0], ["Cl", "4j", 0, 0.2593, 0.5]], "relaxed_in": "r²SCAN+U (U = 1 eV on V)", "starting_structure": "a calculated one from the Alexandria database"}, "values": {"band_gap_eV": 4.47, "gap_type": "direct", "least_direct_gap_eV": 4.47, "sizes_of_the_largest_moments_within_atomic_spheres_μB": {"V": 2.49}}, "ground_state": {"method": "r²SCAN+U", "program": "dft", "energy_above_hull_meV_per_atom": 0, "band_gap_eV": 3.39, "magnetic_order": "antiferromagnetic"}, "run_times": {"this_property": ["HSE06 single point with band energies (14 atoms, 3×3×3 k-mesh, bands at 6 k-points, spin-polarised): 28 s on 16 vCPUs (Intel Xeon)."]}}